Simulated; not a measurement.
{"formula": "YCu3Mn4O12", "space_group": "Im-3", "property": "magnetocrystalline anisotropy and orbital moments", "method": {"name": "r²SCAN with spin–orbit coupling, by second variation with a local stand-in for r²SCAN's exchange–correlation kernel in the spins' response", "program": "dft", "known_error": "On 20 ferromagnetic metals in our tests, given their measured structures and orders, it had the measured easy direction for 15 and the anisotropy constant within a factor of two for 10, but another order can reverse its sign."}, "notes": ["The finest k-mesh has 216 points, with 112 empty bands and a smearing of 0.1 eV.", "In the calculated order, spins are opposed in all of the Cu–Mn pairs at 3.14 Å and in none of the Cu–Cu pairs at 3.63 Å. The real crystal's pattern can be another.", "The remaining notes are on the crystal's structure and ground state.", "r²SCAN binds monovalent Cu in oxides too weakly against divalent Cu and the metal, by about 0.1 eV for each Cu atom in our test against measurement. So it makes Cu₂O unstable against CuO and Cu, though the real one is stable.", "r²SCAN+U can choose the wrong magnetic order, or give one to a crystal that really has none."], "caution": "The crystal's structure or ground state is in some doubt; see the notes after the results.", "structure": {"cell": {"a": 7.256}, "sites": [["Y", "2a", 0, 0, 0], ["Cu", "6b", 0, 0.5, 0.5], ["Mn", "8c", 0.25, 0.25, 0.25], ["O", "24g", 0, 0.1772, 0.298]], "relaxed_in": "r²SCAN+U (U = 1.7 eV on Mn)", "starting_structure": "a measured one from the Crystallography Open Database"}, "values": {"anisotropy_constant_MJ_per_m3": null}, "ground_state": {"method": "r²SCAN+U", "program": "dft", "energy_above_hull_meV_per_atom": 11, "magnetic_order": "ferrimagnetic"}, "notes_on_the_results": {"notes": ["None of the figures below is given as a value, since it is an oxide or a halide that comes out as a metal, which is often false and then spoils the anisotropy.", "Spin–orbit coupling is added to the collinear state by second variation. In r²SCAN the spin moments within atomic spheres are Cu −0.61, Mn 2.72, O −0.05 μB. This calculation leaves out the U, so its moments and gap differ from the ground state's. The net spin moment gives μ₀M = 0.61 T.", "Orbital moments within atomic spheres, in second variation, with the spins along a, and positive where parallel to the atom's spin: Cu 0.039; Mn −0.014 μB.", "The remaining notes are on the crystal's structure and ground state.", "The crystal comes out as a metal with its U, which suits insulators: a U favours moments, and an order of charges or orbitals that would open a gap can be missed."]}, "run_times": {"this_property": ["r²SCAN single point with force-theorem magnetic anisotropy (20 atoms, 6×6×6 k-mesh, spin-polarised): 29 s on 16 vCPUs (AMD EPYC)."]}}